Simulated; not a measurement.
{"formula": "ZrPd8Ga2", "space_group": "C2/m", "property": "orbital make-up of the electronic states", "method": {"name": "r²SCAN, with Löwdin's projections of the states", "program": "our DFT code", "known_error": "In our tests on 61 crystals, our DFT code and VASP agreed within 0.05 eV on a centre and 1 point on a share nine times in ten, but another choice of orbitals often changes a share by 10 to 60% of itself, and typically moves a centre by 0.1 eV, or by 0.3 for an early metal's d and 0.7 for a metal's p."}, "notes": ["Our DFT code projects the states on free atoms' orbitals, made orthogonal by Löwdin's method, and our own script averages over energy, so counts and shares are approximate.", "A shell's centre is the mean energy of the middle 80% of its filled states, over all its element's atoms, and its marks are the means around their 10% and 90% points. Its count includes its share of the bonds, so a formally empty shell has one too.", "Energies are from the Fermi level, and states are counted down to −12 eV, or −17 for Zr 4d, Ga 4s and Ga 4p. A shell may have gaps between its marks, so its centre is a mean and needn't be a level. Weight in a distant band can pull a mark far out, and the centre too.", "Densities of states are of both spins, and are converged to about 5%, except beside narrow peaks and in dips. Those at the Fermi level are averaged over about 0.1 eV, so beside a steep edge they take in its tail.", "The rest of the states lies in shells that aren't named, such as most elements' outer s, or in no orbital, as between the atoms. Most metals' empty p shells aren't projected on, so their neighbours' counts and shares take in part of that weight."], "structure": {"cell": {"a": 13.866, "b": 4.091, "c": 6.423, "beta": 112.48}, "sites": [["Zr", "2a", 0, 0, 0], ["Pd", "4i", 0.1075, 0, 0.4673], ["Pd", "4i", 0.1789, 0, 0.9309], ["Pd", "4i", 0.3453, 0, 0.7783], ["Pd", "4i", 0.4619, 0, 0.2703], ["Ga", "4i", 0.2887, 0, 0.3388]], "relaxed_in": "r²SCAN", "starting_structure": "a calculated one from the Alexandria database"}, "values": {"filled_shells": {"Zr 4d": {"electrons_per_atom": 2.7, "centre_eV": -3.06, "lower_mark_eV": -5.0, "upper_mark_eV": -0.5}, "Pd 4d": {"electrons_per_atom": 9.3, "centre_eV": -2.98, "lower_mark_eV": -4.8, "upper_mark_eV": -1.2}, "Ga 4s": {"electrons_per_atom": 1.1, "centre_eV": -7.07, "lower_mark_eV": -8.8, "upper_mark_eV": -1.7}, "Ga 4p": {"electrons_per_atom": 2.1, "centre_eV": -3.79, "lower_mark_eV": -6.0, "upper_mark_eV": -0.7}}, "states_at_the_fermi_level_per_eV_per_atom": 0.45, "mean_states_per_eV_per_atom_in_ranges_from_the_fermi_level": {"−1.5 to 0 eV": 0.83, "−0.3 to 0 eV": 0.44, "0 to 0.3 eV": 0.48, "0 to 1.5 eV": 0.34}, "shares_at_the_fermi_level_percent": {"Pd 4d": 40, "Zr 4d": 17, "Ga 4p": 17, "Ga 4s": 5, "the rest": 21}, "states_at_the_fermi_level_per_eV_per_atom_of_its_element": {"Zr 4d": 0.86, "Pd 4d": 0.25, "Ga 4s": 0.12, "Ga 4p": 0.41}}, "ground_state": {"method": "r²SCAN", "program": "our DFT code", "energy_above_hull_meV_per_atom": 75, "magnetic_order": "none"}, "notes_on_the_results": {"notes": ["Within 1.5 eV of the Fermi level the density of states, per eV and atom and averaged over about 0.1 eV, is highest (1.59) at the lower end of that range. Within 1.5 eV of the Fermi level it is lowest (0.27) at +1.15 eV."]}, "run_times": {"this_property": ["Our DFT code, r²SCAN single point with density of states (11 atoms, 486 k-points, 3,179-point k-mesh for the density of states): 2.2 min on 16 vCPUs (Intel Xeon)."]}}